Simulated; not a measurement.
{"formula": "Sr4Ti4O11", "space_group": "Amm2", "property": "relaxed structure and formation energy", "method": {"name": "r²SCAN+U (U = 1.4 eV on Ti)", "program": "dft", "known_error": "On oxides and halides with a U in our tests, it missed measured formation enthalpies by 0.03 eV per atom and volumes by 1% on average. Its competing phases and elements may have used any of our builds. Put on one zero, their energies agreed within 0.13 meV per atom in nine of ten, but about one magnetic run in fifty ended in another state."}, "notes": ["The hull is built from a list of measured and predicted phases of these elements, in the same method. Most of those were relaxed by a learned potential and then loosely by DFT, which in a few left the potential's cell as it was.", "The energies of the metals with a U, and of O₂, F₂ and Cl₂, each have a shift that is fitted to measured formation enthalpies.", "The states at the Fermi level are averaged over about 0.1 eV.", "A label such as Sr1 counts that element's sites, in the structure's order.", "The formation energy is relative to fcc Sr (ferromagnetic in r²SCAN, unlike the real metal; the moments lower that metal by about 8 meV per Sr atom), Ti's fitted energy and O₂'s fitted energy.", "r²SCAN+U can choose the wrong magnetic order, or give one to a crystal that really has none."], "caution": "Some of these results are doubtful; see the notes after them.", "structure": {"cell": {"a": 7.809, "b": 7.869, "c": 7.831}, "sites": [["Sr", "4d", 0, 0.2483, 0], ["Sr", "4e", 0.5, 0.2492, 0.0011], ["Ti", "4c", 0.2419, 0, 0.749], ["Ti", "4c", 0.2541, 0, 0.2515], ["O", "2a", 0, 0, 0.2663], ["O", "2a", 0, 0, 0.729], ["O", "2b", 0.5, 0, 0.2314], ["O", "4c", 0.2418, 0, 0.9965], ["O", "4c", 0.2762, 0, 0.5035], ["O", "8f", 0.2579, 0.2471, 0.7509]], "relaxed_in": "r²SCAN+U (U = 1.4 eV on Ti)", "before_relaxation": {"source": "a calculated one from the Open Quantum Materials Database", "space_group": "Pm", "cell": {"a": 5.547, "b": 7.801, "c": 5.556, "beta": 90}, "sites": [["Sr", "1a", 0, 0, 0], ["Sr", "1a", 0.4991, 0, 0.4939], ["Sr", "1b", 0.0091, 0.5, 0.9991], ["Sr", "1b", 0.5091, 0.5, 0.498], ["Ti", "2c", 0.004, 0.2543, 0.4996], ["Ti", "2c", 0.5041, 0.2431, 0.9959], ["O", "1a", 0.0053, 0, 0.525], ["O", "1a", 0.5053, 0, 0.9625], ["O", "1b", 0.0025, 0.5, 0.4665], ["O", "2c", 0.2468, 0.2451, 0.2343], ["O", "2c", 0.2672, 0.2741, 0.7406], ["O", "2c", 0.7392, 0.2448, 0.2563], ["O", "2c", 0.7627, 0.2739, 0.7624]]}}, "values": {"formation_energy_eV_per_atom": -3.308, "energy_above_hull_meV_per_atom": 45, "band_gap_eV": 0.0, "states_at_fermi_level_per_eV_per_atom": 0.19, "unenhanced_sommerfeld_coefficient_mJ_per_K2_per_mol_of_atoms": 0.46, "density_g_per_cm3": 4.95, "volume_Å3_per_atom": 12.66, "magnetic_order": "ferromagnetic", "kind_of_order_is_decided_in_this_method": false, "net_moment_μB_per_formula_unit": 1.95, "dimensions_of_bonding": 3, "is_polar": true, "nearest_neighbours_Å": {"Ti–O": 1.9, "Sr–O": 2.64}, "neighbours": {"Sr1": "12 O at 2.67 to 2.93 Å [SrO₁₂ cuboctahedron]", "Sr2": "10 O at 2.64 to 2.89 Å", "Ti1": "5 O (1 at 1.90, 2 at 1.94 and 2 at 1.95 Å) [TiO₅ square pyramid]", "Ti2": "6 O at 1.93 to 2.00 Å [TiO₆ octahedron]", "O1, O2, O3, O4, O5 and O6": "2 Ti at 1.90 to 2.00 Å (167 to 177° apart) and 4 Sr at 2.64 to 2.93 Å"}, "shortest_distances_of_other_pairs_Å": {"Sr–Ti": 3.35, "Ti–Ti": 3.78, "Sr–Sr": 3.9}, "lowest_mixture_of_other_formulas": [{"formula": "SrTiO3", "space_group": "I4/mcm", "share_of_atoms": 0.526, "formation_energy_eV_per_atom": -3.459, "structure_is_from": "the Materials Project"}, {"formula": "Sr4Ti3O10", "space_group": "I4/mmm", "share_of_atoms": 0.447, "formation_energy_eV_per_atom": -3.425, "structure_is_from": "the Materials Project"}, {"formula": "Ti", "share_of_atoms": 0.026}], "energy_above_that_mixture_meV_per_atom": 45}, "notes_on_the_results": {"notes": ["DFT took every step of the relaxation. Its relaxation looked for no distortion of lower symmetry, except any that an order of spins or orbitals brings. A separate calculation of its harmonic phonons, in the same method, gave an imaginary mode. That may mean that the crystal would distort at 0 K, but in a metal or a magnet it can also be only an error of that calculation. These values are for the structure as given.", "The crystal's relaxation began in space group Pm with 19 atoms in the primitive cell, and ended within 0.03 Å of the higher symmetry of space group Amm2.", "Through its 12 O, Sr1 shares faces with 6 Sr and 8 Ti, and corners with 12 Sr. Through its 10 O, Sr2 shares faces with 6 Sr and 4 Ti, edges with 4 Ti, and corners with 10 Sr. Through its 5 O, Ti1 shares faces with 4 Sr, edges with 4 Sr, and corners with 5 Ti (Ti–O–Ti 167 to 177°). Through its 6 O, Ti2 shares faces with 8 Sr, and corners with 6 Ti (Ti–O–Ti 167 to 177°).", "Another structure of this formula, one from OQMD in space group P4/mmm, is level with the crystal, and has nearly the same volume.", "The lowest calculated mixture of competing phases rests on the fitted energy of Ti, with which that metal's compounds are usually off by 0.1 eV for each of its atoms, and seldom by over 0.3. Alloys and other metal-rich compounds of Ti are left out in r²SCAN+U, and one of them might lower the mixture.", "The magnetic order is undecided, since the lowest states are too close to rank with confidence.", "The gap depends on the order: in r²SCAN+U and on the same k-points, another state, with opposed spins and no net moment, has a gap of 0.30 eV.", "Occupations of the d shells' natural orbitals, out of 1 for each spin, with U = 1.4 eV on Ti: Ti2, majority 0.32, 0.28, 0.27, 0.24, 0.21 and minority 0.27, 0.26, 0.15 × 3; Ti1, majority 0.41, 0.31, 0.28, 0.22, 0.21 and minority 0.28, 0.22, 0.16, 0.15 × 2.", "The electrons with a U may settle in several states, and this is the lowest that a search found in this cell.", "It has no gap, as the valence and conduction bands overlap, by at least 0.65 eV.", "The crystal comes out as a metal with its U, which suits insulators: a U favours moments, and an order of charges or orbitals that would open a gap can be missed."]}, "run_times": {"relaxation_and_ground_state": ["The learned potential PET-MAD, first guess at the structure, which DFT may not use (19 atoms): 15 s on 4 vCPUs (AMD EPYC).", "r²SCAN+U single point, 10 runs (19 atoms): from 13 s to 85 s (both of those: 24 k-points, spin-polarised, light settings) on 4 vCPUs, summing to 5.9 min.", "r²SCAN+U single point, 48 runs (spin-polarised, light settings): from 15 s (19 atoms, 108 k-points) to 2.8 min (38 atoms, 60 k-points) on 16 vCPUs (AMD EPYC), summing to 43 min.", "r²SCAN+U search for the lowest filling of the orbitals, 4 runs (19 atoms, 12 k-points, spin-polarised, light settings): 29 s to 2.1 min each on 4 vCPUs, summing to 3.8 min.", "r²SCAN+U relaxation, 2 runs (19 atoms, spin-polarised): 59 s (72 k-points, 4 steps) and 7.7 min (150 k-points, 10 steps) on 4 vCPUs.", "r²SCAN+U relaxation, 10 runs: from 29 s (19 atoms, 392 k-points, 3 steps) to 22 min (38 atoms, 100 k-points, spin-polarised, 25 steps) on 16 vCPUs, summing to 69 min.", "r²SCAN+U relaxation, 3 runs (19 atoms, 392 k-points): from 4 s (3 steps) to 11 s (spin-polarised, 4 steps) on one H100 GPU, summing to 22 s.", "r²SCAN+U single point, 6 runs (spin-polarised, light settings): from 2.5 min to 9.6 min (both of those: 38 atoms, 75 k-points) on 16 vCPUs (AMD EPYC), summing to 27 min.", "r²SCAN+U single point with band energies, 2 runs (19 atoms, 392 k-points, spin-polarised): 45 s (bands at 20 k-points) and 2.2 min (bands at 272 k-points) on 16 vCPUs.", "r²SCAN+U single point with band energies (19 atoms, 392 k-points, bands at 25 k-points, spin-polarised): 5 s on one H100 GPU.", "Together these used 39 vCPU-hours and 27 s of an H100."]}}